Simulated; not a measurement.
{"formula": "Ca5Pt2Sn5", "space_group": "C2/m", "property": "optical response and colour of a metal", "method": {"name": "r²SCAN", "program": "dft", "known_error": "In our tests on 21 metals, its reflectance near 633 nm missed the measured one by 4 percentage points in the median, but by 19 to 28 in copper, TiN and AuAl₂, and in an earlier test by 38 in VN."}, "notes": ["The spectrum is that of independent particles, without local fields or spin–orbit coupling. The free electrons' damping isn't calculated, but taken as 0.1 eV. The transitions between bands are smeared by 0.1 eV, and their lifetimes, which would smooth peaks and dips, are left out.", "A reflectance is a flat surface's at normal incidence, and the colour is that of its mirror reflection in daylight. They and ε are means over polarisations. The film is free-standing and has that mean ε, and the sunlight is AM1.5G. The sphere is far smaller than the wavelength, and a value for a range is a mean over photon energy. The dip is the lowest clear local minimum from 390 to 750 nm, and its place is only rough.", "The lowest plasmon is taken as the first energy at which ε₁ rises through zero with an ε₂ under 2, or under 5 if that zero is sharp. The strongest peak of energy loss can lie far higher. Over 8 eV ε₁ often grazes zero, so the plasmon can be many eV wide, and another zero could have counted. Its energy hasn't been tested against measurement."], "values": {"unscreened_plasma_energy_of_free_electrons_eV": 3.43, "least_unscreened_plasma_energy_over_polarisations_eV": 3.01, "polarisation_of_plasmon_and_onset": "in the direction in which the crystal conducts best", "lowest_plasmon_eV": 12.81, "interband_onset_eV": null, "reflectance_percent": {"450 nm": 50, "550 nm": 43, "633 nm": 38, "650 nm": 39}, "permittivity_at_633_nm": {"ε1": 2.5, "ε2": 10}, "dip_in_reflectance": {"wavelength_nm": 620, "reflectance_percent": 38}, "interband_ε2": {"0.5 eV": 59, "0.75 eV": 36, "1 eV": 25, "1.25 eV": 15, "1.5 eV": 13, "2 eV": 10, "3 eV": 13, "5 eV": 5.3}, "colour_CIELAB": {"L*": 71, "a*": -1, "b*": -8, "C*": 8}, "sunlight_absorbed_by_an_opaque_piece_percent": 46, "daylight_through_a_10_nm_film_percent": 34, "width_of_hyperbolic_range_eV": 0.0, "absorption_of_a_small_sphere_in_water_um2_per_um3": {"400 to 700 nm": 17, "700 to 1350 nm": 9.4}, "mean_interband_ε2_from_800_to_2500_nm": 27}, "structure": {"cell": {"a": 16.326, "b": 4.735, "c": 10.245, "beta": 128.79}, "sites": [["Ca", "2a", 0, 0, 0], ["Ca", "4i", 0.1399, 0, 0.8442], ["Ca", "4i", 0.1581, 0, 0.4907], ["Pt", "4i", 0.3417, 0, 0.9038], ["Sn", "2d", 0, 0.5, 0.5], ["Sn", "4i", 0.2498, 0, 0.2506], ["Sn", "4i", 0.4728, 0, 0.7772]], "relaxed_in": "r²SCAN", "starting_structure": "a calculated one from the Alexandria database"}, "ground_state": {"method": "r²SCAN", "program": "dft", "energy_above_hull_meV_per_atom": 104, "magnetic_order": "none"}, "notes_on_the_results": {"notes": ["The free electrons' plasma energy is 3.43 eV (3.9 along b, 3.3 at 63° from a and 3.0 at 24° from c). The plasmon is given for light polarised in the direction in which the crystal conducts best. That polarisation's ε₁ first rises through zero at 1.52 eV, but with an ε₂ of 7.7 that is too damped to count as a plasmon. The lowest zero that is sharp, or has little loss, is the plasmon at 12.81 eV.", "Up to 8 eV, the mean ε₂ of the transitions between bands has a local peak of 15 at 2.6 eV. For light polarised in the direction in which the crystal conducts best, the ε₂ of the transitions between bands is already over 1 at 0.3 eV, the lowest energy that is looked at, so no onset is given. A clear window, in which it stays under 1 just above the plasmon, is looked for only where the plasmon lies under 5 eV.", "At 633 nm, by axis, ε is 0.60 + 11i at 23° from a, 1.6 + 13i at 16° from c and 5.3 + 7.2i along b. Depending on the polarisation, the reflectance runs from 30 to 48%, a contrast of 18 points.", "Between 0.5 and 5 eV, a small sphere of it in water absorbs with its most prominent peak at 1.81 eV, where its cross-section for each volume is 17 μm² per μm³ and ε is −2.9 + 8.6i for the polarisation that absorbs most. By 5 eV that cross-section has risen further, to 93. The sphere's plasmon needs ε₁ near −3.5 and a small ε₂.", "From 2.18 eV to 4.04 eV, ε₁ is negative for one polarisation and positive for another, and that is the widest of several such stretches. But to count as hyperbolic it has to be larger in size than ε₂ in both, and no such range is 0.05 eV wide. Within that stretch it comes nearest at 2.82 eV, where ε is −3.7 + 15i at 53° from c and 3.5 + 14i along b."]}, "run_times": {"this_property": ["r²SCAN single point with independent-particle optics (12 atoms, 225 k-points, 200 bands, k·p interpolation between the k-points): 56 s on 16 vCPUs (AMD EPYC)."]}}